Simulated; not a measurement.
{"formula": "CsMg4Pb2", "space_group": "R-3m", "property": "optical response and colour of a metal", "method": {"name": "r²SCAN", "program": "dft", "known_error": "In our tests on 21 metals, its reflectance near 633 nm missed the measured one by 4 percentage points in the median, but by 19 to 28 in copper, TiN and AuAl₂, and in an earlier test by 38 in VN."}, "notes": ["The spectrum is that of independent particles, without local fields or spin–orbit coupling. The free electrons' damping isn't calculated, but taken as 0.1 eV. The transitions between bands are smeared by 0.1 eV, and their lifetimes, which would smooth peaks and dips, are left out.", "A reflectance is a flat surface's at normal incidence, and the colour is that of its mirror reflection in daylight. They and ε are means over polarisations. The film is free-standing and has that mean ε, and the sunlight is AM1.5G. The sphere is far smaller than the wavelength, and a value for a range is a mean over photon energy. The dip is the lowest clear local minimum from 390 to 750 nm, and its place is only rough.", "The lowest plasmon is taken as the first energy at which ε₁ rises through zero with an ε₂ under 2, or under 5 if that zero is sharp. The strongest peak of energy loss can lie far higher. Over 8 eV ε₁ often grazes zero, so the plasmon can be many eV wide, and another zero could have counted. Its energy hasn't been tested against measurement."], "structure": {"cell": {"a": 5.016, "c": 30.781}, "sites": [["Cs", "3a", 0, 0, 0], ["Mg", "6c", 0, 0, 0.1441], ["Mg", "6c", 0, 0, 0.4479], ["Pb", "6c", 0, 0, 0.2418]], "relaxed_in": "r²SCAN", "starting_structure": "a calculated one from the Alexandria database"}, "values": {"unscreened_plasma_energy_of_free_electrons_eV": 2.7, "least_unscreened_plasma_energy_over_polarisations_eV": 0.7, "polarisation_of_plasmon_and_onset": "across c", "lowest_plasmon_eV": 8.87, "interband_onset_eV": null, "reflectance_percent": {"450 nm": 62, "550 nm": 58, "633 nm": 54, "650 nm": 54}, "permittivity_at_633_nm": {"ε1": 3.4, "ε2": 21}, "dip_in_reflectance": {"wavelength_nm": 410, "reflectance_percent": 59}, "interband_ε2": {"0.5 eV": 12, "0.75 eV": 25, "1 eV": 11, "1.25 eV": 20, "1.5 eV": 28, "2 eV": 21, "3 eV": 14, "5 eV": 2.1}, "colour_CIELAB": {"L*": 81, "a*": -3, "b*": -3, "C*": 4}, "sunlight_absorbed_by_an_opaque_piece_percent": 45, "daylight_through_a_10_nm_film_percent": 22, "width_of_hyperbolic_range_eV": 0.08, "absorption_of_a_small_sphere_in_water_um2_per_um3": {"400 to 700 nm": 12, "700 to 1350 nm": 3.2}, "mean_interband_ε2_from_800_to_2500_nm": 21}, "ground_state": {"method": "r²SCAN", "program": "dft", "energy_above_hull_meV_per_atom": 19, "magnetic_order": "none"}, "notes_on_the_results": {"notes": ["The free electrons' plasma energy is 2.70 eV (3.3 across c and 0.7 along c). The plasmon is given for light polarised across c, where the crystal conducts best. That polarisation's ε₁ first rises through zero at 0.44 eV, but with an ε₂ of 19 that is too damped to count as a plasmon. The lowest zero that is sharp, or has little loss, is the plasmon at 8.87 eV.", "Up to 8 eV, the mean ε₂ of the transitions between bands has local peaks of 30 at 0.7 eV, 28 at 1.5 eV and 18 at 3.2 eV. For light polarised across c, the ε₂ of the transitions between bands is already over 1 at 0.3 eV, the lowest energy that is looked at, so no onset is given. A clear window, in which it stays under 1 just above the plasmon, is looked for only where the plasmon lies under 5 eV.", "At 633 nm, by axis, ε is −3.4 + 27i across c and 17 + 8.8i along c. Depending on the polarisation, it reflects 61% across c and 41% along c, a contrast of 20 points.", "The absorption of a small sphere of it in water has no strong, clear peak between 0.5 and 5 eV, but rises to 226 μm² per μm³ by 5 eV. The sphere's plasmon needs ε₁ near −3.5 and a small ε₂.", "From 0.3 eV, the lowest energy that is looked at, to 0.38 eV the crystal is hyperbolic: ε₁ is negative for one polarisation and positive for another, and in both larger in size than ε₂. The loss matters least at 0.30 eV, where ε is −65 + 37i across c and 12 + 1.6i along c. Its upper end is set by the negative ε₁, and just beyond it ε is −19 + 21i across c."]}, "run_times": {"this_property": ["r²SCAN single point with independent-particle optics (7 atoms, 338 k-points, 169-point k-mesh for the optics, 100 bands, k·p interpolation between the k-points): 71 s on 4 vCPUs (Intel Xeon)."]}}